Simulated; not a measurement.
{"formula": "CePuAl4", "space_group": "F-43m", "property": "optical response and colour of a metal", "method": {"name": "r²SCAN", "program": "dft", "known_error": "In our tests on 21 metals, its reflectance near 633 nm missed the measured one by 4 percentage points in the median, but by 19 to 28 in copper, TiN and AuAl₂, and in an earlier test by 38 in VN."}, "notes": ["The spectrum is that of independent particles, without local fields or spin–orbit coupling. The free electrons' damping isn't calculated, but taken as 0.1 eV. The transitions between bands are smeared by 0.1 eV, and their lifetimes, which would smooth peaks and dips, are left out.", "A reflectance is a flat surface's at normal incidence, and the colour is that of its mirror reflection in daylight. They and ε are means over polarisations. The film is free-standing and has that mean ε, and the sunlight is AM1.5G. The sphere is far smaller than the wavelength, and a value for a range is a mean over photon energy.", "The lowest plasmon is taken as the first energy at which ε₁ rises through zero with an ε₂ under 2, or under 5 if that zero is sharp. The strongest peak of energy loss can lie far higher. Over 8 eV ε₁ often grazes zero, so the plasmon can be many eV wide, and another zero could have counted. Its energy hasn't been tested against measurement.", "The remaining notes are on the crystal's structure and ground state.", "r²SCAN leaves the 4f electron of trivalent Ce at the Fermi level, which can make an insulator a metal. A partly filled 4f shell has several states in r²SCAN, and a calculation can end in one that is up to 0.1 eV per atom above the lowest.", "A partly filled 5f shell has several states in r²SCAN, and a calculation can end in one that is up to 0.1 eV per atom above the lowest, with another gap and another ranking of the magnetic orders. In our tests, r²SCAN's volumes for metals with moments on plutonium ran from 6% too small to 10% too large.", "The ground state's moments on plutonium are the spins alone, without the orbital moments that spin–orbit coupling brings. The real moments on plutonium, and their order, may be quite different, and in many such metals they vanish.", "DFT can miss strong correlation in the 5f bands of plutonium, so the real states at the Fermi level may be quite different.", "r²SCAN can give a metal moments that are too large, or that the real one lacks, and can choose the wrong order."], "caution": "The crystal's structure or ground state is in some doubt; see the notes after the results.", "values": {"unscreened_plasma_energy_of_free_electrons_eV": 3.52, "lowest_plasmon_eV": 14.02, "interband_onset_eV": null, "reflectance_percent": {"450 nm": 56, "550 nm": 54, "633 nm": 56, "650 nm": 56}, "permittivity_at_633_nm": {"ε1": -0.54, "ε2": 23}, "interband_ε2": {"0.5 eV": 75, "0.75 eV": 72, "1 eV": 53, "1.25 eV": 34, "1.5 eV": 25, "2 eV": 23, "3 eV": 17, "5 eV": 9.0}, "plasmonic_quality_−ε1/ε2_at_633_nm": 0.02, "colour_CIELAB": {"L*": 79, "a*": 1, "b*": -1, "C*": 2}, "sunlight_absorbed_by_an_opaque_piece_percent": 39, "daylight_through_a_10_nm_film_percent": 21, "width_of_hyperbolic_range_eV": null, "absorption_of_a_small_sphere_in_water_um2_per_um3": {"400 to 700 nm": 13, "700 to 1350 nm": 4.7}, "mean_interband_ε2_from_800_to_2500_nm": 52}, "structure": {"cell": {"a": 7.882}, "sites": [["Ce", "4a", 0, 0, 0], ["Pu", "4c", 0.25, 0.25, 0.25], ["Al", "16e", 0.6249, 0.6249, 0.6249]], "relaxed_in": "r²SCAN", "starting_structure": "a calculated one from the Alexandria database"}, "ground_state": {"method": "r²SCAN", "program": "dft", "energy_above_hull_meV_per_atom": 0, "magnetic_order": "ferromagnetic", "kind_of_order_is_decided_in_this_method": false}, "notes_on_the_results": {"notes": ["The free electrons' plasma energy is 3.52 eV (3.6 at 55° from c, 3.5 at 45° from c and 3.5 at 35° from a). The mean ε₁ first rises through zero at 0.43 eV, but with an ε₂ of 86 that is too damped to count as a plasmon. The lowest zero that is sharp, or has little loss, is the plasmon at 14.02 eV.", "The mean ε₂ of the transitions between bands is already over 1 at 0.3 eV, the lowest energy that is looked at, so no onset is given. A clear window, in which it stays under 1 just above the plasmon, is looked for only where the plasmon lies under 5 eV.", "The absorption of a small sphere of it in water has no strong, clear peak between 0.5 and 5 eV, but rises to 58 μm² per μm³ by 5 eV. The sphere's plasmon needs ε₁ near −3.5 and a small ε₂.", "From 2.19 eV to 2.42 eV, ε₁ is negative for one polarisation and positive for another, and that is the widest of several such stretches. But to count as hyperbolic it has to be larger in size than ε₂ in both, and no such range is 0.05 eV wide. Within that stretch it comes nearest at 2.34 eV, where ε is −0.94 + 22i at 55° from c and 0.86 + 21i at 37° from c.", "These are the figures of the magnetic order that is given, and can change much with that order. The plasma energy and colour can be far off if the moments are false. Correlation, which makes the electrons of a narrow f band heavier, is left out, so the real plasma energies are probably lower. Its magnetic order, with its orbitals, has less symmetry than the structure, and so adds to any difference between polarisations. Domains, or warmth, would average that part out. r²SCAN misplaces the f levels of Ce and Pu, so the transitions from or to them are unreliable.", "The order of its spins splits polarisations that the structure makes alike, so its contrast between polarisations and any hyperbolic range may owe something to that order, and aren't given as values.", "The remaining notes are on the crystal's structure and ground state.", "The magnetic order is undecided, since an order that lay near or below parallel spins in rougher runs has no final run on this structure.", "A distortion to a lower symmetry strains the crystal by up to 0.9% and shifts atoms by up to 0.06 Å, which is averaged out in the structure that is given.", "Spin–orbit coupling takes the ground state's density of states at the Fermi level from 0.70 to 0.91 per eV per atom. So large a change may come from a sharp peak, and is then unreliable."]}, "run_times": {"this_property": ["r²SCAN single point with independent-particle optics (6 atoms, 9×9×9 k-mesh, 60 empty bands, k·p interpolation between the k-points, spin-polarised): 22 min on 4 vCPUs (Intel Xeon)."]}}